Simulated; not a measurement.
{"formula": "Fe2Co3Ni4", "space_group": "C2/m", "property": "magnetocrystalline anisotropy and orbital moments", "method": {"name": "r²SCAN with spin–orbit coupling, in the projected form, by second variation, summed by tetrahedra, without the spins' canting", "program": "dft", "known_error": "On 20 ferromagnetic metals in our tests, given their measured structures and orders, it had the measured easy direction for 16 and the anisotropy constant within a factor of two for 10, but another order can reverse its sign. r²SCAN has no unique form for spins that can tilt. On 60 random magnets with small cells, in the DFT code but with smearing, older PAW data and coarser k-meshes, the spin–orbit part in its multicollinear form, which we trust less, differed from the projected form's by a median of 21%, and had the other sign for 6."}, "notes": ["The anisotropy field is 2K/M, the magnetic hardness is √(K/μ₀M²), and the bound on the energy product is for a coercivity as large as that field.", "The anisotropy is for 0 K, and includes the dipolar energy. We haven't tested the orbital moments against measurements.", "An element's sites are numbered as they come in the structure.", "The remaining notes are on the crystal's structure and ground state.", "r²SCAN puts the magnetic metals Cr, Fe and Co too low in energy beside many of their compounds, so one that has been made can seem unstable, most of all where that element is among its competing phases.", "r²SCAN can give a metal moments that are too large, or that the real one lacks, and can choose the wrong order."], "values": {"anisotropy_constant_MJ_per_m3": 0.072, "anisotropy_energy_meV_per_magnetic_atom": 0.0049, "easy_axis": "[1 0 0.57]", "hard_axis": "[0.01 0 1]", "direction_is_clear_of_the_k_point_error": true, "anisotropy_field_T": 0.11, "magnetic_hardness_parameter": 0.18, "bound_on_the_energy_product_kJ_per_m3": 134, "spin_magnetisation_T": 1.65, "orbital_moments_μB": {"spins along [1 0 0.57]": {"Fe": 0.052, "Co1": 0.078, "Co2": 0.074, "Ni1": 0.042, "Ni2": 0.048}, "spins along b": {"Fe": 0.052, "Co1": 0.071, "Co2": 0.073, "Ni1": 0.043, "Ni2": 0.045}}}, "structure": {"cell": {"a": 10.877, "b": 3.337, "c": 5.7, "beta": 108.19}, "sites": [["Fe", "4i", 0.4439, 0, 0.6712], ["Co", "2a", 0, 0, 0], ["Co", "4i", 0.1168, 0, 0.6731], ["Ni", "4i", 0.2222, 0, 0.3323], ["Ni", "4i", 0.3327, 0, 0.999]], "relaxed_in": "r²SCAN", "starting_structure": "a calculated one from the Alexandria database"}, "ground_state": {"method": "r²SCAN", "program": "dft", "energy_above_hull_meV_per_atom": 68, "magnetic_order": "ferromagnetic"}, "notes_on_the_results": {"notes": ["Spin–orbit coupling is added to the collinear state by second variation. In r²SCAN the spin moments within atomic spheres are Fe 3.03, Co1 1.89, Co2 1.94, Ni1 0.76, Ni2 0.74 μB. The magnetic atoms are taken to be those of Fe, Co1, Co2, Ni1 and Ni2.", "The easiest direction is [1 0 0.57]. Spins along b cost 0.0049 meV per magnetic atom more, and along [0.01 0 1], the hardest, 0.0248. The barrier between the first two is K = 0.072 MJ/m³, to within about 0.019 from the k-points and how they are summed.", "In meV per magnetic atom, the energy along b less that along [1 0 0.57] is made of +0.0132 from spin–orbit coupling in second variation with smearing, +0.0016 from removing the smearing and −0.0098 from the dipolar fields between the atoms (without a sample's shape). Half the change in each element's spin–orbit energy is Fe −0.0060, Co −0.0018, Ni +0.0208. That splits what two elements cause together equally between them, and would add up to the first part if second order were exact.", "Orbital moments are means over a site's atoms, projected on orthogonalised (Löwdin) atomic orbitals, in second variation, and positive where parallel to the atom's spin.", "The dipolar part is summed over the spin density of the run without spin–orbit coupling. It leaves out each atom's field on itself, taking an atom to be all the points that lie nearest to it.", "In its projected form, r²SCAN sees the spin density only along the direction that is being tested, so a tilt of the spins away from that direction has no exchange field. Symmetry lets the spins cant when they lie along some of these directions. The projected form leaves out the energy of that canting, which can exceed the whole anisotropy, and reverse its sign.", "The finest k-mesh has 3,456 points. The directions' energies are summed on it by tetrahedra, which have no smearing but converge more slowly with the k-mesh. The density, the spin and orbital moments and the elements' shares have a Gaussian smearing of 0.1 eV. The PAW data and the cutoff, of 561 eV, are the defaults of the DFT code."]}, "run_times": {"this_property": ["r²SCAN single point (9 atoms, 432 k-points, spin-polarised): 56 s on 8 vCPUs (Intel Xeon).", "NumPy and SciPy, dipolar sum over the spin density: 8 s on 8 vCPUs (Intel Xeon).", "r²SCAN single point with force-theorem magnetic anisotropy, continued from the converged state (9 atoms, 432 k-points, 3,456-point k-mesh for the non-self-consistent bands, spin-polarised): 13 min on 8 vCPUs (Intel Xeon).", "Together these used 1.9 vCPU-hours."]}}